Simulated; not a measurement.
{"formula": "Ti4InC2Sb", "space_group": "P-6m2", "property": "Mössbauer parameters", "of": {"nucleus": "121Sb"}, "method": {"name": "r²SCAN", "program": "dft", "known_error": "In our tests its isomer shifts missed 16 measured ones by 0.5 mm/s on average, and its quadrupole couplings missed 83 measured ones of various elements, three of them Sb's, by 10% in the median."}, "notes": ["The parameters are for atoms at rest. Velocities are for the γ ray of 37.13 keV. The coupling is eQVzz, for the ground level's tabulated quadrupole moment Q of −543 mb (Stone, IAEA, INDC(NDS)-0833, 2021).", "The isomer shift is against InSb, from the density at the nucleus by a straight line that is fitted to the measured shifts of 16 sites. In our tests that line put InSb itself at +0.47 mm/s, and not at zero. How well it ranks similar crystals hasn't been tested.", "Spin–orbit coupling is left out, which can move the gradients at and beside In and Sb. In our tests it moved some heavy elements' by next to nothing, and Bi's in Bi₂Se₃ by over half."], "values": {"sites": {"Sb": {"isomer_shift_mm_per_s": -0.19, "quadrupole_coupling_mm_per_s": 11.55, "Vzz_1e21_V_per_m2": -26.4, "asymmetry": 0, "Vzz_axis": "along c"}}}, "structure": {"cell": {"a": 3.179, "c": 13.693}, "sites": [["Ti", "2g", 0, 0, 0.3364], ["Ti", "2h", "1/3", "2/3", 0.1759], ["In", "1a", 0, 0, 0], ["C", "2i", "2/3", "1/3", 0.2554], ["Sb", "1d", "1/3", "2/3", 0.5]], "relaxed_in": "r²SCAN", "starting_structure": "a calculated one from the Open Quantum Materials Database"}, "ground_state": {"method": "r²SCAN", "program": "dft", "energy_above_hull_meV_per_atom": 33, "magnetic_order": "none"}, "notes_on_the_results": {"notes": ["By Löwdin's projections, Sb's valence shell holds 1.64 s and 3.59 p electrons, of which the p orbital along the axis of Vzz holds 1.40 electrons, and the two across it 1.10 each on average. These counts move charge from anions to cations, so they compare only between sites with like neighbours, and to about 0.03 electron. In our tests such counts followed large changes of a gradient, but not always those of about 10%. In a few test crystals an s electron was worth about −19 mm/s of shift, and a p electron +1."]}, "run_times": {"this_property": ["r²SCAN single point with electric field gradients (8 atoms, 4,056 k-points): 17 s on 16 vCPUs (AMD EPYC).", "r²SCAN single point with electric field gradients (8 atoms, 2,000 k-points): 26 s on 4 vCPUs (AMD EPYC).", "r²SCAN single point (8 atoms, 1,024 k-points): 25 s on 4 vCPUs (AMD EPYC).", "Together these used 7.9 vCPU-minutes."]}}